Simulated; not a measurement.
{"formula": "TaV5C3", "space_group": "C2/m", "property": "relaxed structure and formation energy", "method": {"name": "r²SCAN", "program": "dft", "known_error": "On alloys and other crystals with few anions or none in our tests, it missed measured formation enthalpies by 0.05 eV per atom and volumes by 1.5% on average. Its competing phases and elements may have used one too. Put on one zero, their energies agreed within 0.13 meV per atom in nine of ten, but about one magnetic run in fifty ended in another state."}, "notes": ["A learned potential took the relaxation's first steps, and DFT finished it. No distortion of lower symmetry was looked for, except any that an order of spins or orbitals brings, so the crystal may be unstable against one.", "The values with spin–orbit coupling rest on a further run, with no atom moved. All the others leave it out.", "The hull is built from a list of measured and predicted phases of these elements, in the same method. Most of those were relaxed by a learned potential and then loosely by DFT, which in a few left the potential's cell as it was.", "In our tests the cohesive energies of 22 transition metals missed by 0.4 eV per atom on average, and a compound carries its elements' errors in proportion.", "The states at the Fermi level are averaged over about 0.1 eV.", "A label such as V1 counts that element's sites, in the structure's order.", "The formation energy is relative to bcc Ta, bcc V and graphite.", "Our list of phases has no other structure of this formula, so none was compared."], "values": {"formation_energy_eV_per_atom": -0.484, "energy_above_hull_meV_per_atom": 109, "cohesive_energy_eV_per_atom": 6.5, "band_gap_eV": 0.0, "states_at_fermi_level_per_eV_per_atom": 0.65, "unenhanced_sommerfeld_coefficient_mJ_per_K2_per_mol_of_atoms": 1.52, "density_g_per_cm3": 7.52, "volume_Å3_per_atom": 11.58, "magnetic_order": "none", "formation_energy_with_spin_orbit_eV_per_atom": -0.485, "band_gap_with_spin_orbit_eV": 0.0, "states_at_fermi_level_with_spin_orbit_per_eV_per_atom": 0.64, "dimensions_of_bonding": 3, "is_polar": false, "nearest_neighbours_Å": {"V–C": 1.98, "Ta–C": 2.07}, "neighbours": {"Ta": "3 C (1 at 2.07, 1 at 2.08 and 1 at 2.12 Å) and 13 V at 2.83 to 3.39 Å", "V1": "3 C (1 at 2.00 and 2 at 2.01 Å), 9 V at 2.67 to 3.00 Å and 2 Ta at 2.88 Å", "V2": "3 C (1 at 2.01, 1 at 2.07 and 1 at 2.09 Å), 9 V at 2.80 to 3.02 Å and 2 Ta at 2.83 and 3.06 Å", "V3": "3 C (1 at 1.98, 1 at 2.05 and 1 at 2.07 Å), 10 V at 2.84 to 3.02 Å and 3 Ta (1 at 2.96 and 2 at 3.39 Å)", "V4": "3 C (1 at 1.99, 1 at 2.01 and 1 at 2.03 Å), 8 V at 2.69 to 3.05 Å and 3 Ta (2 at 2.87 and 1 at 2.93 Å)", "C1 and C2": "4 V at 2.00 to 2.09 Å and 2 Ta at 2.07 to 2.08 Å [CV₄Ta₂ octahedron, angles 83 to 97°]", "C3": "6 V (5 at 2.01 and 1 at 2.05 Å) [CV₆ octahedron, angles 83 to 96°]", "C4": "5 V (1 at 1.98, 2 at 1.99 and 2 at 2.07 Å) and 1 Ta at 2.12 Å [CV₅Ta octahedron, angles 85 to 96°]"}, "lowest_mixture_of_other_formulas": [{"formula": "V2C", "space_group": "Pnma", "share_of_atoms": 0.833, "formation_energy_eV_per_atom": -0.572, "structure_is_by_analogy": true}, {"formula": "Ta2C", "space_group": "P-3m1", "share_of_atoms": 0.167, "formation_energy_eV_per_atom": -0.698, "structure_is_from": "the Materials Project"}], "energy_above_that_mixture_meV_per_atom": 109}, "structure": {"cell": {"a": 9.185, "b": 6.664, "c": 7.538, "beta": 115.42}, "sites": [["Ta", "4i", 0.1041, 0, 0.3056], ["V", "4g", 0, 0.2998, 0], ["V", "4i", 0.2365, 0, 0.0287], ["V", "4i", 0.43, 0, 0.6353], ["V", "8j", 0.1646, 0.2018, 0.6756], ["C", "2a", 0, 0, 0], ["C", "2c", 0, 0, 0.5], ["C", "4i", 0.3336, 0, 0.8347], ["C", "4i", 0.3441, 0, 0.3328]], "relaxed_in": "r²SCAN", "before_relaxation": {"source": "a calculated one from the Alexandria database", "space_group": "C2/m", "cell": {"a": 9.229, "b": 6.711, "c": 7.593, "beta": 115.65}, "sites": [["Ta", "4i", 0.1041, 0, 0.3054], ["V", "4g", 0, 0.3, 0], ["V", "4i", 0.2367, 0, 0.0297], ["V", "4i", 0.43, 0, 0.6352], ["V", "8j", 0.1647, 0.2015, 0.6746], ["C", "2a", 0, 0, 0], ["C", "2c", 0, 0, 0.5], ["C", "4i", 0.3334, 0, 0.8346], ["C", "4i", 0.3437, 0, 0.3328]]}}, "notes_on_the_results": {"notes": ["Through its 3 C, Ta shares an edge with 1 V, and corners with 2 Ta (Ta–C–Ta 180°) and 11 V. Through their 3 C, V1 and V3 each share an edge with 1 V, and corners with 2 Ta and 11 V (V–C–V 90 to 180°). Through its 3 C, V2 shares an edge with 1 Ta, and corners with 1 Ta and 12 V (V–C–V 88 to 180°). Through its 3 C, V4 shares an edge with 1 V, and corners with 3 Ta and 10 V (V–C–V 88 to 180°).", "The V₂C in the mixture lies 9 meV per atom below a measured form, which is in space group Pbcn (COD 1533881).", "No lower state came from starting with parallel or opposed spins."]}, "run_times": {"relaxation_and_ground_state": ["The learned potential PET-OMat, first guess at the structure, which DFT may not use (18 atoms): 16 s on 4 vCPUs (AMD EPYC).", "r²SCAN single point, 2 runs (18 atoms): 11 s (144 k-points, light settings) and 16 s (48 k-points, spin-polarised) on 4 vCPUs (AMD EPYC).", "r²SCAN single point, 13 runs: from 10 s to 43 s (both of those: 18 atoms, 144 k-points, spin-polarised, light settings) on 16 vCPUs (AMD EPYC), summing to 4.1 min.", "r²SCAN relaxation, 2 runs (18 atoms): 27 s (192 k-points, 6 steps) and 29 s (432 k-points, 4 steps) on 16 vCPUs (AMD EPYC).", "r²SCAN single point with band energies (18 atoms, 245 k-points, bands at 298 k-points): 23 s on 16 vCPUs (AMD EPYC).", "r²SCAN single point with density of states (18 atoms, 100 k-points, 800-point k-mesh for the density of states): 14 s on 16 vCPUs (AMD EPYC).", "r²SCAN+SOC single point with density of states (18 atoms, 100 k-points, 800-point k-mesh for the density of states): 62 s on 16 vCPUs (AMD EPYC).", "Together these used 1.8 vCPU-hours."]}}